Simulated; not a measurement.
{"formula": "K4BeP2", "space_group": "R-3m", "property": "point defect", "of": {"defect": "interstitial Be"}, "method": {"name": "HSE06 supercell at one k-point, with the atoms held where r²SCAN+rVV10 left them after a search in PBEsol, and corrected for its size", "program": "VASP 6.6.1, with our DFT code for the band gap and the permittivities, and pydefect 0.10.1 for the correction"}, "notes": ["Charges from +2 to 0 were calculated, in a supercell of 56 atoms whose images lie 11.1 Å apart. There, at one mean-value k-point, away from Γ, VASP relaxed eight defect structures with PBEsol, and then, with r²SCAN+rVV10, the best at each charge that the defect held. A relaxation stops, often at its first step in the second functional, once it is predicted to gain under 4 meV more in the first or 8 meV in the second, and that gain is counted. One that runs out of steps may have up to 50 meV left. The size correction (after Kumagai and Oba) uses a static permittivity of 6.4 to 10.0 by axis.", "Each charge's spin was chosen at a k-point that splits degenerate levels, and in PBEsol unless another came close there, so a higher one may be the true one. Only its likeliest places were calculated, so a lower one may have been missed. Only the nearest neighbours are listed, so longer bonds may be left out.", "The remaining notes are on the crystal's structure and ground state.", "The gap in r²SCAN+rVV10 is typically 20 to 30% too narrow, by our tests."], "caution": "Some of these results are doubtful; see the notes after them.", "structure": {"cell": {"a": 5.529, "c": 25.056}, "sites": [["K", "6c", 0, 0, 0.2085], ["K", "6c", 0, 0, 0.3761], ["Be", "3a", 0, 0, 0], ["P", "6c", 0, 0, 0.0791]], "relaxed_in": "r²SCAN+rVV10", "starting_structure": "a measured one from the Crystallography Open Database"}, "values": {"host_band_gap_eV": 1.89, "stable_charges": [2, 1, 0], "further_charges_may_be_stable": true, "transition_levels": [{"charges": "+2/+1", "above_valence_band_eV": 1.27, "below_conduction_band_eV": 0.62}, {"charges": "+1/0", "above_valence_band_eV": 1.5, "below_conduction_band_eV": 0.39}]}, "ground_state": {"method": "r²SCAN+rVV10", "program": "our DFT code", "energy_above_hull_meV_per_atom": 0, "magnetic_order": "none"}, "notes_on_the_results": {"notes": ["VASP then ran HSE06 on four of the defect's structures and on the perfect cell, with the atoms held. Those are the states that were stable in r²SCAN or might become so, and the hybrid hasn't tested any other charge. The valence-band top is the perfect cell's highest level, moved by r²SCAN's step from its k-point to the true top, and the gap of 1.9 eV is HSE06's by our DFT code.", "As the Fermi level rises through the gap, the defect's charge goes from +2 to +1, then 0. (+2/+1) lies 1.27 eV above the valence-band top and 0.62 eV below the conduction-band bottom. (+1/0) lies 1.50 eV above the valence-band top and 0.39 eV below the conduction-band bottom. No negative state was found to be stable in the gap.", "Counting from the valence-band top, the study from r²SCAN+rVV10's energies, in the same gap, has (+2/+1) at 0.99 eV; (+1/0) unsettled at 1.65 eV. That study's energy at a charge of +1 isn't plain r²SCAN's, whose self-interaction tends to spread a carrier. The trapped electron's energy is taken from its orbital, as calculated in the same structure without that carrier. Not all of that study's levels are settled.", "At a charge of +2, it has 2 P at 1.99 Å, and one K atom has moved 1.4 Å away from it. At a charge of +1, with one unpaired electron and 42% of the atoms' spin on one Be, it has 2 P at 2.12 Å, and 2 K atoms have moved 0.9 Å away from it. At a charge of 0, it has 1 P at 2.11 Å.", "With self-interaction taken out, the study in r²SCAN traps an electron 0.90 eV from the conduction-band bottom, at a charge of +1. Methods can differ by half an eV or more on such a carrier, even on one structure.", "No run was made at a negative charge, since the search stops where PBEsol shows no level of the defect's own for more electrons, so such a state isn't ruled out.", "The charge +1 is stable by only 0.11 eV, which is within this method's error, so it may not be stable at all."], "on_the_method": {"known_error": "This sort of defect wasn't checked systematically, but donors' levels deeper than 0.1 eV were 0.3 eV from measured ones on average, and anion vacancies' 0.5 eV."}}, "run_times": {"this_property": ["Our DFT code, r²SCAN single point, 2 runs (7 atoms): 3 s (49 k-points) and 6 s (196 k-points) on 4 vCPUs (AMD EPYC).", "Our DFT code, r²SCAN single point with band energies, 2 runs (7 atoms, 49 k-points): 3 s (bands at 9 k-points) and 7 s (bands at 36 k-points) on 4 vCPUs (AMD EPYC).", "Our DFT code, HSE06 single point with band energies (7 atoms, 49 k-points, bands at 1 k-point): 20 s on 16 vCPUs (Intel Xeon).", "Our DFT code, r²SCAN single point with band energies (7 atoms, 108 k-points, bands at 4 k-points): 5 s on 4 vCPUs (Intel Xeon).", "Our DFT code, r²SCAN DFPT Γ-point phonons, permittivity and Born charges with their ground state (7 atoms, 108 k-points, further k-points of its own for the field's response): 24 s on 16 vCPUs (Intel Xeon).", "pydefect, finite-size charge corrections, 16 runs: 2 to 5 s each on 4 vCPUs, summing to 44 s.", "Its runs, timed or not, include those on the perfect crystal, and the semilocal search for the defect's structures."]}}